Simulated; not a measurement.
{"formula": "Pr3Al4Si6", "space_group": "P-3m1", "property": "plasma frequency and Fermi velocity", "method": {"name": "r²SCAN", "program": "Our DFT code and BoltzTraP2 26.3.1", "known_error": "In our tests on 28 metals, its plasma frequencies missed the measured ones by 13% in the median and were mostly too high, most of all in the magnets Fe and FeSn, at 1.7 and 2.6 times the measured."}, "notes": ["BoltzTraP2 interpolated the bands from 720 irreducible k-points. The sums over the Fermi surface are at 300 K, without spin–orbit coupling. The plasma frequency is Drude's, unscreened. All electrons are taken to have one mean free path λ, which isn't calculated. Correlations that make electrons heavier are left out.", "The remaining notes are on the crystal's structure and ground state.", "Pr is calculated as trivalent, with its 4f electrons held in the core, so their moment and levels are left out. Its PAW file is pslibrary's, regenerated with an added f projector that was set by agreement with VASP."], "structure": {"cell": {"a": 4.184, "c": 18.192}, "sites": [["Pr", "1a", 0, 0, 0], ["Pr", "2c", 0, 0, 0.388], ["Al", "2d", "1/3", "2/3", 0.14], ["Al", "2d", "1/3", "2/3", 0.7566], ["Si", "2d", "1/3", "2/3", 0.2793], ["Si", "2d", "1/3", "2/3", 0.503], ["Si", "2d", "1/3", "2/3", 0.8961]], "relaxed_in": "r²SCAN", "starting_structure": "a calculated one from the Materials Project"}, "values": {"plasma_frequency_eV": 3.69, "rms_fermi_velocity_1e5_m_per_s": 6.4, "resistivity_times_mean_free_path_1e-16_ohm_m2": 25.5, "lowest_plasma_frequency_eV": 1.38, "highest_plasma_frequency_eV": 4.41, "resistivity_times_mean_free_path_along_best_axis_1e-16_ohm_m2": 18.3, "resistivity_times_mean_free_path_along_worst_axis_1e-16_ohm_m2": 120}, "ground_state": {"method": "r²SCAN", "program": "our DFT code", "energy_above_hull_meV_per_atom": 19, "magnetic_order_without_4f_moments": "none"}, "notes_on_the_results": {"notes": ["The plasma frequency is 4.41 eV in the ab plane and 1.38 along c, with a root mean square of 3.69. On their own k-mesh, these sums have 0.27 states per eV and atom at the Fermi level.", "The resistivity times λ is 18.3 × 10⁻¹⁶ Ω m² in the ab plane and 120 along c, with a harmonic mean of 25.5."]}, "run_times": {"this_property": ["Our DFT code, r²SCAN single point with band energies, 7 runs (13 atoms, 225 k-points): from 7 s (bands at 101 k-points) to 24 s (bands at 720 k-points) on 16 vCPUs (AMD EPYC), summing to 1.8 min.", "BoltzTraP2, band interpolation and Boltzmann transport, 4 runs (13 atoms, 5 bands): from 5 s (101 irreducible k-points) to 8 s (720 irreducible k-points) on 4 vCPUs (AMD EPYC), summing to 26 s.", "Together these used 30 vCPU-minutes."]}}